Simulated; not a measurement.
{"formula": "SnSe", "space_group": "Pnma", "property": "point defect", "of": {"defect": "Li on Sn's site"}, "method": {"name": "r²SCAN+rVV10 supercell at one k-point, searched from several starting structures in PBEsol, corrected for its size, and set against HSE06's band edges", "program": "VASP 6.6.1, with our DFT code for the band edges and the permittivity, and pydefect 0.10.1 for the correction", "known_error": "Twenty-four acceptors' levels were 0.26 eV from measured ones on average, and mostly too deep; formation energies were 0.5 eV off for Schottky and Frenkel pairs, nearly all in halides, and a like calculation of neutral oxygen vacancies was 0.8 eV off."}, "notes": ["Charges from +1 to −1 were calculated, in a supercell of 48 atoms whose images lie 10.0 Å apart. There, at one mean-value k-point, away from Γ, VASP relaxed eight defect structures with PBEsol, and then, with r²SCAN+rVV10, the best at each charge that the defect held. A relaxation stops, often at its first step in the second functional, once it is predicted to gain under 4 meV more in the first or 8 meV in the second, and that gain is counted. One that runs out of steps may have up to 50 meV left. The size correction (after Kumagai and Oba) uses a static permittivity of 26 to 37 by axis.", "Only the nearest neighbours are listed, so longer bonds may be left out."], "caution": "The crystal's structure or ground state is in some doubt; see the notes after the results.", "structure": {"cell": {"a": 11.528, "b": 4.121, "c": 4.577}, "sites": [["Sn", "4c", 0.1179, 0.25, 0.1162], ["Se", "4c", 0.3536, 0.25, 0.0145]], "relaxed_in": "r²SCAN+rVV10", "starting_structure": "a calculated one from the Open Quantum Materials Database"}, "values": {"host_band_gap_eV": 1.04, "stable_charges": [0, -1], "transition_levels": [{"charges": "0/-1", "above_valence_band_eV": 0.01, "below_conduction_band_eV": 1.04, "kind": "shallow acceptor"}], "formation_energy_with_fermi_level_at_valence_band_top_eV": {"0": 0.85, "-1": 0.86}, "formation_energy_with_fermi_level_in_mid_gap_eV": 0.34, "growth_for_these_energies": {"favours_the_defect": "most", "chemical_potentials_from_elements_at_0_K_eV": {"Li": -1.91, "Sn": -0.5}, "in_equilibrium_with": ["solid Li₂SnSe₃ from the Materials Project"]}}, "ground_state": {"method": "r²SCAN+rVV10", "program": "our DFT code", "energy_above_hull_meV_per_atom": 0, "magnetic_order": "none"}, "notes_on_the_results": {"notes": ["Aligned by the mean electrostatic potential, HSE06's valence-band top lies 0.12 eV below r²SCAN+rVV10's, and its conduction-band bottom 0.06 eV above r²SCAN+rVV10's, whose gap is 0.87 eV with the supercell's settings. These values leave out spin–orbit coupling, which narrows the ground state's gap by 0.03 eV. Unless it is said below, a deep level stays put while those edges move, so its depth changes by that edge's shift.", "The level (0/−1) is shallow: no deeper state of its hole was found by a search that began in PBEsol, and a hydrogen-like model with a calculated band mass of 0.38 free-electron masses binds it by under 0.01 eV.", "At a charge of −1, it has 3 Se at 2.54 Å, where Sn had 3 Se at 2.77 Å, and lies 0.5 Å off the site.", "With the Fermi level less than 0.18 eV below the conduction-band bottom its energy is below zero, so it would form until it had pushed the Fermi level back.", "The remaining notes are on the crystal's structure and ground state.", "The crystal's relaxation began in space group Pmc2_1 with 8 atoms in the primitive cell, and ended within 0.03 Å of the higher symmetry of space group Pnma.", "At its size, the gap in r²SCAN+rVV10 is typically 20 to 40% too narrow, by our tests, and can be under half the real one."]}, "run_times": {"this_property": ["Our DFT code, r²SCAN single point, 2 runs (8 atoms): 8 s (48 k-points) and 13 s (192 k-points) on 4 vCPUs (AMD EPYC).", "Our DFT code, r²SCAN single point with band energies, 3 runs (8 atoms, 48 k-points): from 11 s (bands at 27 k-points) to 17 s (bands at 50 k-points) on 4 vCPUs (AMD EPYC), summing to 45 s.", "Our DFT code, HSE06 single point with band energies (8 atoms, 72 k-points, bands at 5 k-points): 94 s on 16 vCPUs (AMD EPYC).", "Our DFT code, r²SCAN single point with band energies (8 atoms, 96 k-points, bands at 4 k-points): 16 s on 4 vCPUs (Intel Xeon).", "Our DFT code, r²SCAN DFPT Γ-point phonons, permittivity and Born charges with their ground state (8 atoms, 100 k-points, 440-point k-mesh for the density and further k-points of its own for the field's response): 2.2 min on 16 vCPUs (AMD EPYC).", "pydefect, finite-size charge corrections, 7 runs: 2 to 3 s each on 4 vCPUs (AMD EPYC), summing to 17 s.", "Its runs, timed or not, include those on the perfect crystal, and any on an element, but not those behind its hull of competing phases."]}}